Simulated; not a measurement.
{"step": "O2* → 2 O*", "covered_by": "(EtCp)*, 2 in the cell, or 1.2 a nm²", "abbreviations": {"EtCp": "ethylcyclopentadienyl, C7H9"}, "face": "Ir(111)", "about": "Part of a network of reactions for the thermal atomic layer deposition of Ir on itself. The slab was cut from the crystal at rev-vdW-DF2's lattice (a = 3.859 Å), and is 11.1 Å thick, with its lowest 67% of atoms held. In rev-vdW-DF2's tests of this slab with Cl, CO and an adatom, a finer k-mesh than the energies' moved an energy of adsorption by up to 0.02 eV (1.0%), a wider cell (where the site was the same) by 0.05 eV (2.3%), and more held layers by 0.06 eV (2.9%), where the percentages are of those energies' mean size.", "method": "Plane-wave PAW DFT in our DFT code. rev-vdW-DF2 made the structures and vibrations, from starts that learned potentials proposed, and r²SCAN+rVV10, optB88-vdW and RPBE are single points on those structures. optB88-vdW is close kin to rev-vdW-DF2, so their agreement shows little. RPBE has no dispersion, so it binds large fragments too weakly, to the slab and to each other. A star marks what is adsorbed. Energies are electronic, with no zero-point energy unless they say so. PET-MAD ran with D3 dispersion. The slab is Ir150, with its lowest 100 atoms held, in a cell of 1.61 nm² by 30 Å, with a dipole correction. Its k-mesh is 2×2 shifted for structures and 3×3 shifted for energies, which are extrapolated from a Gaussian smearing of 0.2 eV. Each energy had a search for lower electronic states. rev-vdW-DF2's also tested for a magnet, and the other methods have spin only where it found one. In a bond or a structure the slab's atoms are marked (s) and the layer's (l), and z is from the slab's highest atom under the layer alone. Atoms count as bonded within 1.22 times the sum of their covalent radii plus 0.1 Å, and hollows of different stacking aren't told apart. Wavenumbers are with the slab held still, so by the reduced mass the stretch of a bond to one of its atoms is too low, by up to about half where that atom is much the lighter. The layer is held still too, so the stretch of a heavy atom's bond to one of its light atoms can be several times too low. The layer's copies are spectators, and whatever the equation names is added to them. Every structure has that same count, which stay whole on the slab but are arranged anew, and its energy is taken against the layer alone, as its own search arranged it, which needn't be the lowest way. What is added can squeeze the spectators into the rest of a small cell, which can cost more than on a wide face at this coverage. Only a metal atom that is added, bare or in a complex, may bond to spectators, and not if one of its ligands is their like. Any other bond to one counts as another species, and so as another step. Whether such a layer would form, or last at a process's temperature, isn't tested here. Each reactant and product is at its lowest found, in a cell of its own with the whole layer. But O2* was sought by landing the free molecule, so a lower form may lie behind a barrier. A path may pass through such a form, and the values still count from the given one.", "the_layer_alone_in_rev-vdW-DF2": {"copies_by_their_bonds": {"C to 1 Ir (×5)": 2}}, "search": "The learned potential PET-MAD began 18 scans and 40 guesses with the bonds half made, tried tops in 112 further arrangements of the spectators, and refined the lowest. DFT tried 3 of its lowest paths, and a lower one may exist. Moves between sites, of the spectators too, are taken to be faster than the step.", "known_errors": ["Against 15 barriers of small molecules on Ru, Rh, Ir and NiAl, derived from measurements (three are those of functionals that match molecular beams, one of them RPBE), the mean absolute error was 0.41 eV (46% of the mean size) in rev-vdW-DF2, 0.50 (55%) in r²SCAN+rVV10, 0.35 (39%) in optB88-vdW and 0.16 (18%) in RPBE. On average rev-vdW-DF2 put the 7 from the gas 0.56 eV (77%) too low, the 5 splittings on the surface 0.29 eV (31%) too low and the 3 recombinations 0.28 eV (22%) too high. In rev-vdW-DF2, 29 differences between them of over 0.2 eV (0.87 on average) were 58% off, and 86% had the right sign. So rev-vdW-DF2 missed our pass mark (0.2 eV and 25%, with differences under 50% off and 85% right in sign). RPBE met it. Trends between faces are barely tested. No measured case had a halogen, a precursor or a large ligand, or was on Mo or a silicide.", "That check is of clean faces. Among spectators only two values were checked, water's binding among O on Ru and CO's barrier to burning among O on Rh (with 0.44 of a layer, against the measured 0.5), and the mean absolute error was 0.18 eV (20% of the mean size) in rev-vdW-DF2, 0.33 (37%) in r²SCAN+rVV10, 0.18 (21%) in optB88-vdW and 0.27 (30%) in RPBE. These are too few for a pass.", "A lower arrangement may exist. A fragment that is no step's reactant has seldom had such a start.", "Of 161 random states and tops on covered faces, a search twice as long from another seed found one lower by over 0.1 eV for 29 (18%), by 1.12 eV at most, and only a higher one for 25. It found one for 1 of the 2 that had none.", "In 14 random cases with no spin in the narrower cells, VASP's r²SCAN+rVV10 gave the saddles' heights over their two ends within 0.008 eV of this program's on average (1.0% of their mean size), and 0.04 eV at worst."], "outcome": "The top is a saddle that was converged on DFT's forces, with a negative curvature along its mode. DFT relaxations from its two sides gave the structures before and after it. Those could stop at 0.05 eV/Å, so either may be a shelf and no true minimum.", "top_above_the_reactants_eV": {"covered": {"rev-vdW-DF2": 0.27, "r²SCAN+rVV10": 0.38, "optB88-vdW": 0.25, "RPBE": 0.21, "range": "0.17 eV, 61% of their mean size (0.13 eV without RPBE)"}, "clean": {"rev-vdW-DF2": 0.13, "r²SCAN+rVV10": 0.22, "optB88-vdW": 0.1, "RPBE": 0.13}}, "top_above_the_free_molecule_eV": {"covered": {"rev-vdW-DF2": -1.47, "r²SCAN+rVV10": -1.32, "optB88-vdW": -1.53, "RPBE": -0.7, "range": "0.83 eV, 66% of their mean size (0.21 eV without RPBE)", "signs": "agree"}, "clean": {"rev-vdW-DF2": -1.46, "r²SCAN+rVV10": -1.32, "optB88-vdW": -1.51, "RPBE": -0.73}}, "top_above_the_products_eV": {"covered": {"rev-vdW-DF2": 2.45, "r²SCAN+rVV10": 2.75, "optB88-vdW": 2.42, "RPBE": 2.22, "range": "0.53 eV, 22% of their mean size (0.33 eV without RPBE)"}, "clean": {"rev-vdW-DF2": 2.5, "r²SCAN+rVV10": 2.8, "optB88-vdW": 2.47, "RPBE": 2.3}}, "reaction_energy_eV": {"covered": {"rev-vdW-DF2": -2.18, "r²SCAN+rVV10": -2.36, "optB88-vdW": -2.17, "RPBE": -2.0, "range": "0.36 eV, 17% of their mean size (0.19 eV without RPBE)", "signs": "agree"}, "clean": {"rev-vdW-DF2": -2.37, "r²SCAN+rVV10": -2.57, "optB88-vdW": -2.37, "RPBE": -2.16}}, "rise_of_the_top_from_the_clean_face_eV": {"rev-vdW-DF2": -0.01, "r²SCAN+rVV10": 0.0, "optB88-vdW": -0.02, "RPBE": 0.03, "range": "0.05 eV, of values near zero (0.02 eV without RPBE)", "signs": "too near zero to tell"}, "rates": {"about": "By transition-state theory, at kT/h over the highest in free energy of the top and the two sides, with no tunnelling, diffusion or count of equivalent paths. Where two fragments meet, a constant is per site, and is to be multiplied by both coverages. The adsorbate's atoms vibrate harmonically on a rigid slab, with imaginary modes and those under 50 cm⁻¹ raised to that, which understates the entropy of what is loosely bound. They leave out the layer's own vibrations and the entropy of its arrangements.", "°C": [200, 300, 400], "forward": {"rev-vdW-DF2_zero_point_change_to_the_top_eV": -0.03, "rev-vdW-DF2_prefactor_over_the_top_at_300_°C_per_s": "9.3e+12", "log10_rate_constant_per_s": {"rev-vdW-DF2": [10.4, 10.9, 11.2], "r²SCAN+rVV10": [9.2, 9.9, 10.4], "optB88-vdW": [10.6, 11.0, 11.3], "RPBE": [11.0, 11.4, 11.6], "range": [1.8, 1.5, 1.2], "range_without_RPBE": [1.4, 1.1, 0.9]}}, "backward": {"rev-vdW-DF2_zero_point_change_to_the_top_eV": -0.03, "rev-vdW-DF2_prefactor_over_the_top_at_300_°C_per_s": "2.1e+13", "log10_rate_constant_per_s": {"rev-vdW-DF2": [-12.5, -7.9, -4.7], "r²SCAN+rVV10": [-15.6, -10.5, -6.9], "optB88-vdW": [-12.2, -7.7, -4.5], "RPBE": [-10.0, -5.9, -3.0], "range": [5.6, 4.6, 3.9], "range_without_RPBE": [3.4, 2.8, 2.4]}}, "from_the_gas": {"about": "Of an ideal gas that is trapped at every collision, and then either leaves or takes this step, on 15 sites a nm². It assumes a free way to where the path begins, which may be a ready hole in the layer, so the real chance may be orders of magnitude lower.", "collisions_per_site_and_s_at_10_Pa": [14000.0, 13000.0, 12000.0], "log10_chance_per_collision_if_the_way_in_is_free": {"rev-vdW-DF2": [0.0, 0.0, 0.0], "r²SCAN+rVV10": [0.0, 0.0, 0.0], "optB88-vdW": [0.0, 0.0, 0.0], "RPBE": [0.0, 0.0, 0.0], "range": [0.0, 0.0, 0.0], "range_without_RPBE": [0.0, 0.0, 0.0]}}}, "in_rev-vdW-DF2": {"apart": {"O2*": "O to 1 Ir (×2)", "O*": "O to 3 Ir"}, "along_the_path": {"before": {"eV_against_the_top_on_the_structures_mesh": -0.13, "parting_O1–O2_Å": 1.42, "bonded": "O to 1 Ir (×2)"}, "top": {"eV_against_the_top_on_the_structures_mesh": 0.0, "parting_O1–O2_Å": 1.7, "bonded": "O to 1 Ir (×2)"}, "after": {"eV_against_the_top_on_the_structures_mesh": -0.43, "parting_O1–O2_Å": 2.91, "bonded": "O to 1 Ir (×2)"}}, "at_the_top": {"bonds_to_the_slab_Å": {"O1–Ir(s)": [1.87], "O2–Ir(s)": [1.88]}, "bader_charge_e": -0.92, "bader_charges_e": {"O1": -0.45, "O2": -0.46}, "work_function_eV": {"the_layer_alone": 4.25, "with_it": 4.41}, "wavenumbers_cm-1": "380i 116 202 297 564 607", "to_the_nearest_spectators_Å": ["O2–H(l) 3.07", "O2–H(l) 3.13"], "structure_Å": "O1 0.00 0.00 1.72; O2 -0.83 1.48 1.71; Ir(s) 0.25 -0.43 -0.09; Ir(s) -1.10 1.89 -0.10; H(l) 0.38 4.25 2.27; H(l) -3.87 2.10 2.15"}}, "notes": ["Some of the clean face's values are from a cell of another width."], "doubts": ["The barrier to getting through the layer from the gas has no estimate here, and may be what limits this step."], "run_times": ["a search for a fragment's layers with the learned potential PET-MAD (262 atoms): 4,219 s on 16 vCPUs (AMD EPYC).", "anneals by molecular dynamics, and relaxations with a learned potential, and not DFT (182 atoms): 118 s on one shared H100.", "relaxations with a learned potential, and not DFT (182 atoms): 2 s on one shared H100.", "rev-vdW-DF2 relaxation of a slab in our DFT code, 5 runs (182 atoms): 279 to 618 s each on 16 vCPUs (AMD EPYC, Intel Xeon).", "a run of our DFT code that needed more memory, 3 runs (182 to 184 atoms): 237 to 380 s each on 16 vCPUs (AMD EPYC).", "rev-vdW-DF2 single point on a slab in our DFT code, with a search for lower electronic states, 3 runs (182 to 184 atoms): 706 to 2,561 s each on 32 vCPUs (AMD EPYC, Intel Xeon).", "a search for a fragment's poses with the learned potential PET-MAD (152 atoms): 382 s on 16 vCPUs (Intel Xeon).", "a search for a step's saddles with the learned potential PET-MAD, 2 runs (152 to 184 atoms): 1,173 to 2,132 s each on 16 vCPUs (AMD EPYC).", "a search for a fragment's poses among spectators with the learned potential PET-MAD (184 atoms): 757 s on 16 vCPUs (Intel Xeon).", "rev-vdW-DF2 search for a saddle and its ends in our DFT code, with the learned potential PET-MAD choosing the steps (184 atoms): 2,345 s on 16 vCPUs (AMD EPYC).", "r²SCAN+rVV10 single point on a slab in our DFT code, with a search for lower electronic states, 2 runs (182 to 184 atoms): 803 to 872 s each on 16 vCPUs (AMD EPYC).", "optB88-vdW single point on a slab in our DFT code, with a search for lower electronic states, 2 runs (182 to 184 atoms): 258 to 929 s each on 16 vCPUs (AMD EPYC, Intel Xeon).", "RPBE single point on a slab in our DFT code, with a search for lower electronic states, 2 runs (182 to 184 atoms): 236 to 271 s each on 16 vCPUs (AMD EPYC).", "rev-vdW-DF2 single point on a slab in our DFT code, with a search for lower electronic states (182 atoms): 318 s on 16 vCPUs (Intel Xeon).", "rev-vdW-DF2 force constants of an adsorbate by finite differences in our DFT code (184 atoms): 1,240 s on 16 vCPUs (AMD EPYC)."]}